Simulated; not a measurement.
{"formula": "La4Ni", "space_group": "I4/m", "property": "orbital make-up of the electronic states", "method": {"name": "r²SCAN, with Löwdin's projections of the states", "program": "our DFT code", "known_error": "In our tests on 61 crystals, our DFT code and VASP agreed within 0.05 eV on a centre and 1 point on a share nine times in ten, but another choice of orbitals often changes a share by 10 to 60% of itself, and typically moves a centre by 0.1 eV, or by 0.3 for an early metal's d and 0.7 for a metal's p."}, "notes": ["Our DFT code projects the states on free atoms' orbitals, made orthogonal by Löwdin's method, and our own script averages over energy, so counts and shares are approximate.", "A shell's centre is the mean energy of the middle 80% of its filled states, over all its element's atoms, and its marks are the means around their 10% and 90% points. Its count includes its share of the bonds, so a formally empty shell has one too.", "Energies are from the Fermi level, and states are counted down to −12 eV, or −17 for La 5d. A shell may have gaps between its marks, so its centre is a mean and needn't be a level. Weight in a distant band can pull a mark far out, and the centre too.", "Densities of states are of both spins, and are converged to about 5%, except beside narrow peaks and in dips. Those at the Fermi level are averaged over about 0.1 eV, so beside a steep edge they take in its tail.", "The rest of the states lies in shells that aren't named, such as most elements' outer s, or in no orbital, as between the atoms. Most metals' empty p shells aren't projected on, so their neighbours' counts and shares take in part of that weight.", "The d shell of La is wide enough to take in part of the neighbours' states, so its weight in the filled states and at the Fermi level can be too high.", "The f shell of La is empty in the free atom, so its count is mixed in from other states, and its weight in the filled states and at the Fermi level depends much on the projection."], "caution": "The crystal's structure or ground state is in some doubt; see the notes after the results.", "structure": {"cell": {"a": 9.289, "c": 3.693}, "sites": [["La", "8h", 0.2496, 0.4302, 0], ["Ni", "2a", 0, 0, 0]], "relaxed_in": "r²SCAN", "starting_structure": "a calculated one from the Alexandria database"}, "values": {"filled_shells": {"La 5d": {"electrons_per_atom": 2.3, "centre_eV": -1.25, "lower_mark_eV": -2.7, "upper_mark_eV": -0.3}, "La 4f": {"electrons_per_atom": 0.1, "centre_eV": -1.0, "lower_mark_eV": -2.3, "upper_mark_eV": -0.2}, "Ni 3d": {"electrons_per_atom": 8.8, "centre_eV": -1.84, "lower_mark_eV": -2.2, "upper_mark_eV": -1.0}}, "states_at_the_fermi_level_per_eV_per_atom": 0.98, "mean_states_per_eV_per_atom_in_ranges_from_the_fermi_level": {"−1.5 to 0 eV": 1.22, "−0.3 to 0 eV": 1.04, "0 to 0.3 eV": 1.09, "0 to 1.5 eV": 1.58}, "shares_at_the_fermi_level_percent": {"La 5d": 69, "Ni 3d": 13, "La 4f": 7, "the rest": 11}, "states_at_the_fermi_level_per_eV_per_atom_of_its_element": {"La 5d": 0.84, "La 4f": 0.09, "Ni 3d": 0.62}}, "ground_state": {"method": "r²SCAN", "program": "our DFT code", "energy_above_hull_meV_per_atom": 51, "magnetic_order": "antiferromagnetic"}, "notes_on_the_results": {"notes": ["Within 1.5 eV of the Fermi level the density of states, per eV and atom and averaged over about 0.1 eV, is highest (2.24) at the upper end of that range. Within 1.5 eV of the Fermi level it is lowest (0.96) at −0.05 eV.", "The remaining notes are on the crystal's structure and ground state.", "DFT often gives a metal weak moments that the real one lacks, so this one's may not be real."]}, "run_times": {"this_property": ["Our DFT code, r²SCAN single point with density of states, 2 runs (5 atoms, 10×10×10 k-mesh, 19×19×19 k-mesh for the density of states, spin-polarised): 89 to 96 s each on 16 vCPUs (AMD EPYC)."]}}